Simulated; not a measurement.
{"formula": "C11H15N3O3S", "space_group": "P-1", "property": "spin–orbit splittings at the band edges", "method": {"name": "r²SCAN with spin–orbit coupling", "program": "dft", "known_error": "In our tests on 11 semiconductors with no atom heavier than tellurium, r²SCAN's split-off energies were typically 5% under the measured ones (in Carrier and Wei, arXiv:cond-mat/0403409), while its gaps are usually too narrow, and its spin splittings have had only one test against measurement (Sakano et al., arXiv:1205.3005)."}, "notes": ["The bands, and so the gap, were made self-consistent with spin–orbit coupling, with no atom moved.", "The crystal has an inversion, which with time reversal keeps every level twofold, so no band's spins are split.", "Coordinates of k are in the reciprocal axes of the conventional cell.", "The remaining notes are on the crystal's structure and ground state.", "In a crystal of molecules, the gap in r²SCAN+rVV10 was typically 35 to 45% narrower than by G₀W₀ in our tests."], "structure": {"cell": {"a": 5.479, "b": 10.457, "c": 10.515, "alpha": 82.62, "beta": 76.16, "gamma": 88.64}, "sites": [["C", "2i", -0.0031, 0.2037, 0.4228], ["C", "2i", 0.009, 0.2355, 0.5557], ["C", "2i", 0.015, 0.4827, 0.8394], ["C", "2i", 0.0756, 0.7426, 0.0772], ["C", "2i", 0.1495, 0.6134, 0.0886], ["C", "2i", 0.167, 0.2264, 0.8568], ["C", "2i", 0.1525, 0.0789, 0.2259], ["C", "2i", 0.1692, 0.1093, 0.3581], ["C", "2i", 0.2572, 0.4491, 0.7759], ["C", "2i", 0.2543, 0.8436, -0.0057], ["C", "2i", 0.3343, 0.3212, 0.7831], ["H", "2i", -0.0332, 0.0388, 0.2328], ["H", "2i", 0.0442, 0.4176, 0.1675], ["H", "2i", -0.0386, 0.3357, 0.5681], ["H", "2i", 0.1977, 0.221, 0.5705], ["H", "2i", 0.1205, 0.8267, 0.367], ["H", "2i", 0.1722, 0.1673, 0.1567], ["H", "2i", 0.1781, 0.94, 0.0038], ["H", "2i", 0.2267, 0.1266, 0.8613], ["H", "2i", 0.2955, 0.8282, 0.8905], ["H", "2i", 0.3087, 0.6169, 0.5131], ["H", "2i", 0.3376, 0.5882, 0.038], ["H", "2i", 0.2975, 0.0111, 0.1892], ["H", "2i", 0.4338, 0.8385, 0.0228], ["H", "2i", 0.4135, 0.057, 0.5734], ["H", "2i", 0.522, 0.2961, 0.7322], ["O", "2i", 0.3225, 0.4874, 0.3951], ["O", "2i", 0.4871, 0.9686, 0.3597], ["O", "2i", 0.4767, 0.3501, 0.216], ["N", "2i", 0.1599, 0.7485, 0.6444], ["N", "2i", 0.3344, 0.6638, 0.5889], ["N", "2i", 0.3259, 0.0573, 0.4228], ["S", "2i", 0.4723, 0.5713, 0.6911]], "relaxed_in": "r²SCAN+rVV10", "starting_structure": "a measured one from the Crystallography Open Database"}, "values": {"r²SCAN_gap_without_the_coupling_eV": 3.13, "r²SCAN_gap_with_the_coupling_eV": 3.13, "valence_top_at": "zone-boundary point k = (0, 0.5, 0.5)", "conduction_bottom_at": "zone-boundary point k = (0.5, −0.5, 0)", "valence_spin_splitting_meV": 0, "valence_spin_splitting_coefficient_α_eV_Å": 0, "conduction_spin_splitting_meV": 0, "conduction_spin_splitting_coefficient_α_eV_Å": 0}, "ground_state": {"method": "r²SCAN+rVV10", "program": "dft", "energy_above_hull_meV_per_atom": 283, "magnetic_order": "none"}, "notes_on_the_results": {"notes": ["Without the coupling, neither edge is a threefold level that lies clear of the other bands, so no split-off energy is given.", "The remaining notes are on the crystal's structure and ground state.", "Its volume ends 10% smaller and its cell's c ends 8% shorter than in the measured structure from which it began. The calculation leaves out thermal and zero-point expansion."]}, "run_times": {"this_property": ["r²SCAN single point, 2 runs (66 atoms): 5 s (20 k-points) and 15 s (72 k-points) on 16 vCPUs (AMD EPYC).", "r²SCAN single point with band energies, 3 runs (66 atoms, 20 k-points): from 13 s (bands at 15 k-points) to 59 s (bands at 76 k-points) on 16 vCPUs (Intel Xeon), summing to 2.0 min.", "r²SCAN+SOC single point with band energies (66 atoms, 20 k-points, with a search for the band edges over many further k-points): 61 s on 16 vCPUs (Intel Xeon).", "Together these used 53 vCPU-minutes."]}}